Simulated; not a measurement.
{"formula": "Cs2ReCl5F", "space_group": "I4mm", "property": "Bader charges", "method": {"name": "r²SCAN+rVV10, with Bader's analysis of the density", "program": "our DFT code", "known_error": "In our tests on over 100 crystals, our DFT code's and VASP's mean charges of an element differed by 0.01 e in the median, and by about 0.3 e at most, in perchlorates, where our DFT code's match a calculation with all the electrons."}, "notes": ["A Bader charge is not an oxidation state: in a salt it's usually smaller, and in an alloy it also counts how the atoms share the space.", "Our own script averages the atoms' charges, and gives any maximum of the density on a bond between two like atoms of a non-metal or metalloid to those atoms.", "The values leave out spin–orbit coupling.", "The remaining notes are on the crystal's structure and ground state.", "Without a U, the gap in r²SCAN+rVV10 of a compound with moments on an open d shell can be several times too narrow.", "With spin–orbit coupling a gap in r²SCAN+rVV10 is usually too narrow, so it needn't be nearer the real one than the gap without.", "The magnetic orders were compared without spin–orbit coupling, which is strong on Re, and can change which is lowest.", "r²SCAN+rVV10 can choose the wrong magnetic order, or give one to a crystal that really has none."], "values": {"mean_charges_e": {"Cs": 0.88, "Re": 1.95, "Cl": -0.6, "F": -0.7}, "mean_basin_volumes_Å3": {"Cs": 36.0, "Re": 12.9, "Cl": 29.7, "F": 18.3}}, "structure": {"cell": {"a": 7.069, "c": 10.222}, "sites": [["Cs", "4b", 0, 0.5, 0], ["Re", "2a", 0, 0, 0.2479], ["Cl", "2a", 0, 0, 0.0164], ["Cl", "8c", 0.2367, 0.2367, 0.2514], ["F", "2a", 0, 0, 0.4389]], "relaxed_in": "r²SCAN+rVV10", "starting_structure": "a calculated one from the Alexandria database"}, "ground_state": {"method": "r²SCAN+rVV10", "program": "our DFT code", "energy_above_hull_meV_per_atom": 19, "magnetic_order": "antiferromagnetic"}, "run_times": {"this_property": ["Our DFT code, r²SCAN+rVV10 single point with Bader charges (18 atoms, 72 k-points, spin-polarised): 32 s on 16 vCPUs (Intel Xeon)."]}}